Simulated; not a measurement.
{"formula": "CsPaBr6", "space_group": "R-3m", "property": "relaxed structure and formation energy", "method": {"name": "r²SCAN+rVV10", "program": "dft", "known_error": "On compounds of Pa to Cm in our tests, with or without rVV10, it missed over 50 measured formation enthalpies by 0.07 to 0.08 eV per atom and 147 volumes by 2.2% on average. Its competing phases and elements may have used any of our builds. Put on one zero, their energies agreed within 0.13 meV per atom in nine of ten, but about one magnetic run in fifty ended in another state."}, "notes": ["A learned potential took the relaxation's first steps, and DFT finished it. No distortion of lower symmetry was looked for, except any that an order of spins or orbitals brings, so the crystal may be unstable against one.", "The values with spin–orbit coupling rest on a further run, with no atom moved. All the others leave it out. With Pa to Cm we haven't tested the coupling's effect on the formation energy against measurement, and it can differ much between functionals and between programs.", "The hull is built from a list of measured and predicted phases of these elements, in the same method. Most of those were relaxed by a learned potential and then loosely by DFT, which in a few left the potential's cell as it was.", "In our tests the cohesive energies of Th to Cm missed by up to 1 eV per atom.", "The formation energy is relative to bcc Cs, tetragonal Pa and solid Br₂.", "Few compounds of Pa have been made, so a missing competing phase is likelier than usual.", "Protactinium has no stable isotope, so this crystal is radioactive.", "Where empty 5f levels set the gap, that in r²SCAN+rVV10 can be far narrower than a hybrid functional's, and we haven't tested it against measurement.", "With spin–orbit coupling a gap in r²SCAN+rVV10 is usually too narrow, so it needn't be nearer the real one than the gap without."], "values": {"formation_energy_eV_per_atom": -1.727, "energy_above_hull_meV_per_atom": 63, "cohesive_energy_eV_per_atom": 3.79, "band_gap_eV": 2.18, "gap_is_direct": true, "least_direct_gap_eV": 2.18, "density_g_per_cm3": 4.28, "volume_Å3_per_atom": 40.94, "magnetic_order": "none", "formation_energy_with_spin_orbit_eV_per_atom": -1.737, "band_gap_with_spin_orbit_eV": 1.97, "least_direct_gap_with_spin_orbit_eV": 1.97, "dimensions_of_bonding": 3, "is_polar": false, "nearest_neighbours_Å": {"Pa–Br": 2.7, "Cs–Br": 4.15}, "neighbours": {"Cs": "12 Br at 4.15 Å", "Pa": "6 Br at 2.70 Å [PaBr₆ octahedron]", "Br": "1 Pa at 2.70 Å and 2 Cs at 4.15 Å"}, "lowest_mixture_of_other_formulas": [{"formula": "PaBr5", "space_group": "P2_1/c", "share_of_atoms": 0.45, "formation_energy_eV_per_atom": -1.562, "structure_is_from": "the Materials Project"}, {"formula": "Cs2PaBr6", "space_group": "Fm-3m", "share_of_atoms": 0.45, "formation_energy_eV_per_atom": -1.963, "structure_is_by_analogy": true}, {"formula": "CsBr3", "space_group": "Pnma", "share_of_atoms": 0.1, "formation_energy_eV_per_atom": -1.102, "structure_is_from": "the Materials Project"}], "energy_above_that_mixture_meV_per_atom": -30}, "structure": {"cell": {"a": 7.46, "c": 20.387}, "sites": [["Cs", "3a", 0, 0, 0], ["Pa", "3b", 0, 0, 0.5], ["Br", "18h", 0.1702, 0.8298, 0.4229]], "relaxed_in": "r²SCAN+rVV10", "before_relaxation": {"source": "a calculated one from the Open Quantum Materials Database", "space_group": "R-3m", "cell": {"a": 7.734, "c": 21.179}, "sites": [["Cs", "3a", 0, 0, 0], ["Pa", "3b", 0, 0, 0.5], ["Br", "18h", 0.1652, 0.8348, 0.4254]]}}, "notes_on_the_results": {"notes": ["The crystal lies 63 meV per atom above another structure of this formula, one built by analogy with a form of CsTaI₆, in space group C2/c. That structure has a formation energy of −1.789 eV per atom and 36.0 Å³ per atom, and is listed with 16 atoms in its primitive cell. On its own mesh of k-points, that structure's gap is 2.3 eV in r²SCAN+rVV10.", "No moments survive from a start with parallel spins.", "The band gap is direct, at the zone-boundary point k = (0, 0, 1.5). Here k is in the reciprocal axes of the conventional cell."]}, "run_times": {"relaxation_and_ground_state": ["The learned potential PET-MAD, first guess at the structure, which DFT may not use (8 atoms): 12 s on 4 vCPUs (Intel Xeon).", "r²SCAN+rVV10 single point, 2 runs (8 atoms): 7 s (25 k-points) and 10 s (3×3×3 k-mesh, spin-polarised) on 4 vCPUs (AMD EPYC).", "r²SCAN+rVV10 relaxation (8 atoms, 3×3×3 k-mesh, 6 steps): 12 s on 4 vCPUs (AMD EPYC).", "r²SCAN+rVV10 relaxation (8 atoms, 5×5×5 k-mesh, 2 steps): 7 s on 16 vCPUs (AMD EPYC).", "r²SCAN+rVV10 single point with band energies, 2 runs (8 atoms, 3×3×3 k-mesh): 9 s (bands at 3 k-points) and 11 s (bands at 40 k-points) on 4 vCPUs (AMD EPYC).", "r²SCAN+rVV10+SOC single point with band energies, 2 runs (8 atoms, 25 k-points): 5 s (with a search for the band edges over many further k-points) and 7 s (bands at 8 k-points) on 16 vCPUs.", "Together these used 9.1 vCPU-minutes."]}}